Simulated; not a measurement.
{"formula": "Cs2AuNbS4", "space_group": "Fddd", "property": "spin–orbit splittings at the band edges", "method": {"name": "r²SCAN with spin–orbit coupling", "program": "dft", "known_error": "In our tests on 11 semiconductors with no atom heavier than tellurium, r²SCAN's split-off energies were typically 5% under the measured ones (in Carrier and Wei, arXiv:cond-mat/0403409), while its gaps are usually too narrow, and its spin splittings have had only one test against measurement (Sakano et al., arXiv:1205.3005)."}, "notes": ["The bands, and so the gap, were made self-consistent with spin–orbit coupling, with no atom moved.", "The crystal has an inversion, which with time reversal keeps every level twofold, so no band's spins are split.", "Coordinates of k are in the reciprocal axes of the conventional cell.", "The remaining notes are on the crystal's structure and ground state.", "The gap in r²SCAN+rVV10 is typically 20 to 30% too narrow, by our tests."], "structure": {"origin_choice": 2, "cell": {"a": 5.813, "b": 14.059, "c": 24.07}, "sites": [["Cs", "16g", 0.125, 0.125, 0.3011], ["Au", "8a", 0.125, 0.125, 0.125], ["Nb", "8b", 0.125, 0.125, 0.625], ["S", "32h", 0.0974, 0.2771, 0.8201]], "relaxed_in": "r²SCAN+rVV10", "starting_structure": "a calculated one from the Alexandria database"}, "values": {"r²SCAN_gap_without_the_coupling_eV": 1.94, "r²SCAN_gap_with_the_coupling_eV": 1.92, "valence_top_at": "near k = (0.56, 0.02, 0.02)", "conduction_bottom_at": "Γ", "valence_spin_splitting_meV": 0, "valence_spin_splitting_coefficient_α_eV_Å": 0, "conduction_spin_splitting_meV": 0, "conduction_spin_splitting_coefficient_α_eV_Å": 0}, "ground_state": {"method": "r²SCAN+rVV10", "program": "dft", "energy_above_hull_meV_per_atom": 14, "magnetic_order": "none"}, "notes_on_the_results": {"notes": ["Without the coupling, neither edge is a threefold level that lies clear of the other bands, so no split-off energy is given."]}, "run_times": {"this_property": ["r²SCAN single point, 2 runs (16 atoms): 6 s (20 k-points) and 24 s (80 k-points) on 4 vCPUs.", "r²SCAN single point with band energies (16 atoms, 20 k-points, bands at 45 k-points): 14 s on 16 vCPUs (Intel Xeon).", "r²SCAN single point with band energies, 2 runs (16 atoms, 20 k-points): 12 s (bands at 12 k-points) and 26 s (bands at 15 k-points) on 4 vCPUs (Intel Xeon).", "r²SCAN+SOC single point with band energies (16 atoms, 20 k-points, with a search for the band edges over many further k-points): 28 s on 16 vCPUs (Intel Xeon).", "Together these used 16 vCPU-minutes."]}}